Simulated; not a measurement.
{"formula": "Ag2MgGeS4", "space_group": "Pmn2_1", "property": "band gap under pressure", "method": {"name": "r²SCAN, from cells of slightly less and more volume with the shape and atoms relaxed, at 0 K", "program": "dft", "known_error": "In our tests of r²SCAN on nine mostly stiff crystals without moments, the gap's dE/d ln V was on average 1.0 eV from the measured one and its dE/dP 7 meV per GPa, though a soft crystal's error per GPa can be many times that."}, "notes": ["The remaining notes are on the crystal's structure and ground state.", "r²SCAN puts Cu's and Ag's filled d levels too high, so such a compound's gap is typically 0.6 to 1.1 eV too narrow, and can close."], "structure": {"cell": {"a": 7.688, "b": 7.071, "c": 6.581}, "sites": [["Ag", "4b", 0.2413, 0.174, 0], ["Mg", "2a", 0, 0.3541, 0.4787], ["Ge", "2a", 0, 0.6713, 0.9849], ["S", "2a", 0, 0.3826, 0.8527], ["S", "2a", 0, 0.6659, 0.3224], ["S", "4b", 0.2366, 0.8291, 0.8824]], "relaxed_in": "r²SCAN", "starting_structure": "a calculated one from the Alexandria database"}, "values": {"gap_slope_with_pressure_meV_per_GPa": 45.7, "gap_slope_with_log_volume_eV": -2.64, "least_direct_gap_slope_with_log_volume_eV": -2.64, "hydrostatic_bulk_modulus_GPa": 57.7}, "ground_state": {"method": "r²SCAN", "program": "dft", "energy_above_hull_meV_per_atom": 8, "band_gap_eV": 1.53, "magnetic_order": "none"}, "notes_on_the_results": {"notes": ["With 2% less and more volume (steps of 0.02 in ln V), and the shape and atoms relaxed, the pressure changes by +1.20 and −1.11 GPa, which is a bulk modulus of 57.7 GPa. Each 1% of volume changes a by 0.44%, b by 0.29% and c by 0.26%.", "The r²SCAN gap changes by +55 meV when squeezed and by −51 meV when stretched, so dE/d ln V is −2.64 eV and dE/dP is 45.7 meV per GPa.", "The gap stays direct, so the least direct gap has nearly the same slope."]}, "run_times": {"this_property": ["r²SCAN relaxation in a fixed cell, 6 runs (16 atoms, 120 k-points): from 20 s (2 steps) to 44 s (5 steps) on 16 vCPUs (AMD EPYC), summing to 3.1 min.", "r²SCAN single point with band energies, 3 runs (16 atoms, 36 k-points, bands at 46 k-points): 12 to 16 s each on 16 vCPUs (AMD EPYC), summing to 43 s.", "Together these used 62 vCPU-minutes."]}}